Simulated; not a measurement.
{"material": "amorphous Ga₃₈In₃₄Zn₂₈ oxide", "nominal_atomic_percent": {"Ga": 16.1, "In": 14.41, "O": 57.63, "Zn": 11.86}, "how_its_cells_were_made": "The learned potential PET-MAD-S 1.6 cooled 6 melts of about 98 atoms (starting temperature 3100 to 3600 K) at 69 to 80 K/ps, with its pressure corrected to DFT's, to 45% of their starting temperature, and then to 300 K in a few ps. VASP, in r²SCAN+rVV10 without spin, then relaxed each glass's atoms and volume at 0 K. Springs kept the hot anions from pairing. So fast a quench leaves more disorder than a real glass has, and the composition may really crystallise or unmix.", "cell": "Number 2 of 6. One cell's values scatter about the glass's.", "atoms_in_the_cell": {"Ga": 16, "In": 14, "O": 57, "Zn": 12}, "structure": {"method": "A learned potential's quench, last relaxed in r²SCAN+rVV10 by our DFT code.", "cubic_cell_side_angstrom": 10.763, "positions_angstrom": {"Ga": [[2.23, 10.44, 8.71], [6.85, 8.56, 1.81], [8.9, 0.39, 2.21], [2.93, 1.34, 0.55], [7.83, 2.51, 8.33], [3.39, 2.49, 8.41], [7.08, 10.27, 9.82], [5.33, 7.5, 5.18], [4.37, 6.52, 7.92], [0.65, 7.83, 2.38], [0.35, 2.15, 7.38], [6.12, 5.28, 2.89], [9.04, 4.53, 6.63], [10.02, 5.61, 9.68], [10.51, 10.65, 5.05], [1.56, 4.91, 7.22]], "In": [[3.54, 9.29, 2.86], [4.04, 5.93, 0.89], [10.3, 1.14, 10.09], [5.8, 2.81, 0.19], [1.11, 4.4, 1.62], [7.89, 7.25, 7.17], [3.69, 2.64, 3.5], [2.95, 5.8, 4.35], [9.01, 10.17, 7.78], [7.01, 10.19, 4.76], [1.91, 7.2, 10.07], [0.83, 7.96, 6.85], [7.08, 5.61, 9.79], [5.65, 4.28, 6.38]], "O": [[7.35, 0.76, 8.27], [10.35, 0.5, 3.34], [9.69, 2.53, 8.59], [6.61, 0.85, 0.24], [5.87, 5.03, 0.63], [7.27, 3.52, 9.73], [10.06, 7.57, 3.61], [9.41, 1.75, 1.1], [5.07, 2.82, 7.77], [5.37, 10.46, 5.95], [2.27, 5.23, 0.17], [7.08, 8.14, 5.28], [7.63, 3.35, 6.66], [4.09, 10.1, 9.11], [8.67, 6.76, 10.39], [6.18, 5.92, 7.85], [1.75, 3.24, 8.1], [8.83, 10.56, 5.73], [0.24, 0.35, 8.1], [1.49, 6.18, 2.85], [10.75, 3.91, 6.41], [0.77, 6.03, 8.6], [0.31, 7.68, 0.55], [4.27, 4.95, 2.78], [6.94, 6.92, 2.59], [1.6, 0.62, 10.28], [9.03, 10.14, 9.96], [4.01, 6.9, 9.62], [8.81, 5.42, 8.24], [5.32, 2.68, 4.97], [1.75, 8.67, 8.56], [7.52, 4.08, 2.83], [5.76, 9.53, 3.01], [8.81, 5.96, 5.52], [5.26, 2.32, 2.16], [6.31, 8.82, 0.09], [3.49, 5.19, 6.98], [2.06, 2.34, 1.9], [10.46, 4.08, 3.2], [1.14, 9.59, 5.6], [4.52, 7.91, 6.78], [0.63, 1.49, 5.63], [3.86, 7.67, 4.14], [8.54, 9.36, 1.84], [9.66, 8.24, 7.4], [3.88, 10.69, 1.23], [2.39, 3.8, 4.59], [10.2, 4.41, 0.31], [5.74, 5.69, 4.85], [7.47, 0.85, 3.3], [2.93, 0.92, 7.44], [1.28, 6.21, 5.79], [1.5, 9.41, 2.59], [3.07, 0.59, 3.91], [3.48, 7.91, 1.17], [3.85, 2.48, 10.2], [7.08, 8.97, 8.23]], "Zn": [[0.55, 3.08, 4.57], [1.4, 0.58, 2.76], [9.05, 3.65, 1.73], [2.45, 0.32, 5.69], [10.63, 5.82, 4.3], [5.72, 0.42, 1.89], [6.73, 2.57, 3.65], [9.36, 8.48, 0.18], [5.27, 1.4, 6.55], [5.23, 9.5, 7.67], [8.28, 7.12, 3.99], [4.35, 9.05, 10.64]]}}, "density": {"method": "The volume that VASP's r²SCAN+rVV10 gave after the learned potential's quench.", "known_error": "It was 4% from the measured density (root mean square) in 45 oxide glasses and dense films.", "g_per_cm3": 5.89}, "thermal_conductivity": {"method": "Calculated by the harmonic theory of Allen and Feldman, in r²SCAN+rVV10 without spin, by our plane-wave PAW DFT code. That relaxed the cell's atoms again at its volume, to 0.003 eV/Å, and found its force constants by perturbation theory, at 500 eV and Γ. They were interpolated to 4×4×4 wavevectors, with the long-ranged forces of the Born charges. A mode's diffusivity sums its couplings to the others by the heat flux, and we gave that sum's delta function a Gaussian's standard deviation of 1 meV, which is four spacings of the lower half of the modes. The modes have Bose–Einstein statistics, and the structure is frozen at every temperature. Anharmonicity, the long free paths of sound waves, any electrons' heat and a film's interfaces are left out.", "known_error": "It usually reads low, and it failed its check on films. For about 55 bulk oxide glasses at room temperature, it gave a median 0.8 of the measured value, and 0.65 to 1.1 for eight in ten. About a quarter of those were measured as diffusivities, which we multiplied by our own heat capacities. For 19 oxide and nitride films the median was 0.8 too, but that range was 0.5 to 1.6, and it predicted the changes between one laboratory's films no better than assuming none. In–Zn and In–Ga–Zn oxides read 0.45 to 0.75, and no oxide of Hf or Zr could be checked. Other temperatures are nearly unchecked, and the cold values can be much lower still, as Si₃N₄'s was at 100 K.", "at_300_k_w_per_m_k": 0.736, "along_x_y_and_z_at_300_k_w_per_m_k": [0.712, 0.727, 0.769], "by_temperature_w_per_m_k": {"100 K": 0.44, "150 K": 0.563, "200 K": 0.643, "250 K": 0.698, "300 K": 0.736, "400 K": 0.782, "500 K": 0.807, "600 K": 0.822}}, "dielectric_response": {"method": "Perturbation theory in r²SCAN+rVV10 by our DFT code, on a shifted 2×2×2 mesh, with the ions' part from the harmonic modes at Γ. One soft mode can dominate that part in a cell.", "known_error": "These weren't themselves checked against measurements. In 356 oxide cells both constants were a median 2% above those of a method in VASP, whose static constant erred by about 25% against measured oxides. That one was 1.6 to 1.8 times too high for five of nine films with much La or Zr, and only 0.4 to 0.6 of the four highest measured constants, those of Nb₂O₅, SrTa₂O₆, LaLuO₃ and a bismuth borate.", "electronic_dielectric_constant": 4.06, "static_dielectric_constant": 13.7, "mean_born_charges_e": {"Ga": 2.92, "In": 3.21, "O": -2.05, "Zn": 2.1}}, "run_times": ["r²SCAN+rVV10 relaxation, perturbation theory with a field and Allen–Feldman sums in our DFT code (99 atoms): 786 s on 16 vCPUs (AMD EPYC)."]}